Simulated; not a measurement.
{"formula": "K3Nb2AsSe11", "space_group": "Cc", "property": "relaxed structure and ground state", "method": {"name": "optB86b-vdW", "program": "VASP 6.6.1", "in_general": "The crystal is relaxed with density functional theory in VASP, a plane-wave PAW code, using optB86b-vdW, a nonlocal van der Waals functional, with spin. DFT starts from a learned potential's guess (PET-MAD or PET-OMat) where that lies near the starting structure, and from the starting structure too where the guess goes far. A few collinear magnetic orders are tried wherever a moment survives, and the relaxation keeps the starting symmetry unless such an order lowers it. All this is at 0 K, for perfectly ordered crystals, without zero-point energy, spin–orbit coupling or a Hubbard U. VASP gives the energies, forces and stresses, and our own optimiser moves the atoms and the cell, with the stress corrected for the finite cutoff."}, "structure": {"cell": {"a": 14.879, "b": 12.878, "c": 9.884, "beta": 100.04}, "sites": [["K", "4a", 0, 0.0708, 0], ["K", "4a", 0.1181, 0.4191, 0.7529], ["K", "4a", 0.2455, 0.0735, 0.6598], ["Nb", "4a", 0.2009, 0.226, 0.2674], ["Nb", "4a", 0.3842, 0.2949, 0.0802], ["As", "4a", 0.4643, 0.1551, 0.8052], ["Se", "4a", 0.0399, 0.1707, 0.6641], ["Se", "4a", 0.0873, 0.3139, 0.0713], ["Se", "4a", 0.1192, 0.3482, 0.4265], ["Se", "4a", 0.1263, 0.0747, 0.3288], ["Se", "4a", 0.2053, 0.2026, 0.0037], ["Se", "4a", 0.2978, 0.4689, 0.0225], ["Se", "4a", 0.3088, 0.4055, 0.2517], ["Se", "4a", 0.3337, 0.246, 0.4805], ["Se", "4a", 0.3713, 0.1536, 0.2848], ["Se", "4a", 0.3939, 0.3232, 0.8175], ["Se", "4a", 0.3908, 0.0941, -0.0008]], "relaxed_in": "optB86b-vdW", "starting_structure": "a measured one from the Crystallography Open Database", "before_relaxation": {"space_group": "Cc", "cell": {"a": 14.944, "b": 12.916, "c": 9.945, "beta": 100.48}, "sites": [["K", "4a", 0, 0.0692, 0], ["K", "4a", 0.1208, 0.4221, 0.7505], ["K", "4a", 0.2489, 0.078, 0.6702], ["Nb", "4a", 0.2021, 0.2239, 0.2709], ["Nb", "4a", 0.3884, 0.2899, 0.0876], ["As", "4a", 0.4673, 0.15, 0.8173], ["Se", "4a", 0.0402, 0.171, 0.6713], ["Se", "4a", 0.091, 0.3084, 0.0701], ["Se", "4a", 0.1225, 0.3463, 0.427], ["Se", "4a", 0.1291, 0.0753, 0.3299], ["Se", "4a", 0.2063, 0.2005, 0.0109], ["Se", "4a", 0.3021, 0.4624, 0.0239], ["Se", "4a", 0.3104, 0.4042, 0.2477], ["Se", "4a", 0.3349, 0.2446, 0.4818], ["Se", "4a", 0.3718, 0.1534, 0.2936], ["Se", "4a", 0.3966, 0.3143, 0.8261], ["Se", "4a", 0.4023, 0.0913, 0.0114]]}}, "values": {"volume_Å3_per_atom": 27.42, "density_g_per_cm3": 4.44, "formation_energy_eV_per_atom": -0.742, "band_gap_eV": 1.07, "least_direct_gap_eV": 1.15, "magnetic_order": "none"}, "measured": ["Measured at an unlisted temperature: a = 14.944 Å, b = 12.916 Å, c = 9.945 Å and β = 100.48° (Do and Kanatzidis, Journal of Alloys and Compounds 381, 41, 2004; COD 1536467). The relaxed volume is 1.2% smaller. In the measured cell, the relaxed fractional coordinates put every atom within 0.15 Å of its measured place. One Se atom's nearest Se in the measured crystal lies at 2.37 Å, and in the relaxed one those two lie 2.45 Å apart. Either the calculation or the measurement may be at fault, since published coordinates are often much less sure than the cell."], "notes_on_the_results": {"notes": ["Relaxed K₃Nb₂AsSe₁₁: space group Cc, 34 atoms in the primitive cell, 27.42 Å³ per atom, 4.44 g/cm³", "Neighbours: K1 has 11 Se at 3.32 to 3.99 Å [1 more Se at 4.40 Å]. K2 has 10 Se at 3.36 to 3.87 Å and 1 As at 3.89 Å [1 more Se at 4.07 Å]. K3 has 9 Se at 3.26 to 3.92 Å and 1 As at 3.48 Å [1 more Se at 4.05 Å]. Nb1 and Nb2 have 7 Se at 2.36 to 2.89 Å [distorted NbSe₇ pentagonal bipyramid]. As has 3 Se (1 at 2.41, 1 at 2.42 and 1 at 2.49 Å) and 2 K at 3.48 and 3.89 Å. Se1 and Se4 have 1 Nb at 2.36 to 2.37 Å and 4 K at 3.26 to 3.70 Å. Se2 has 1 Se at 2.45 Å, 1 Nb at 2.60 Å (Se–Se–Nb 63°) and 3 K (1 at 3.41, 1 at 3.53 and 1 at 3.87 Å). Se3 has 1 As at 2.41 Å, 1 Nb at 2.66 Å (As–Se–Nb 101°) and 2 K at 3.36 and 3.45 Å. Se5 has 1 Se at 2.45 Å, 2 Nb at 2.64 and 2.89 Å and 4 K at 3.49 to 3.92 Å. Se6 and Se8 have 1 Se at 2.39 to 2.42 Å, 1 Nb at 2.60 to 2.64 Å (Se–Se–Nb 63 to 64°) and 2 K at 3.26 to 3.49 Å. Se7 has 1 Se at 2.39 Å, 2 Nb at 2.61 and 2.83 Å and 2 K at 3.43 and 3.63 Å. Se9 has 2 Se at 2.42 and 2.99 Å, 2 Nb at 2.68 and 2.75 Å and 2 K at 3.57 and 3.86 Å. Se10 has 1 As at 2.42 Å, 1 Nb at 2.65 Å (As–Se–Nb 91°) and 3 K (1 at 3.86, 1 at 3.99 and 1 at 4.05 Å). Se11 has 1 As at 2.49 Å, 1 Nb at 2.71 Å, 1 Se at 2.99 Å and 3 K (1 at 3.61, 1 at 3.67 and 1 at 3.85 Å). The shortest Nb–Nb distance is 3.66 Å.", "Formation energy: −0.742 eV per atom, from bcc K (space group Im-3m), bcc Nb (space group Im-3m), grey As (space group R-3m) and trigonal Se (space group P3_121).", "Magnetism: no moments survive from a start with parallel spins.", "Band gap (optB86b-vdW): 1.07 eV, indirect, from a point near k = (0, 0.6, 0) to a point near k = (0.87, 0.07, −0.53). The least direct gap is 1.15 eV, at a point near k = (0.78, 0.07, −0.57). Here k is in the reciprocal axes of the conventional cell."]}, "run_times": {"this_calculation": ["The learned potential PET-MAD, first guess at the structure, which DFT may not use (34 atoms): 11 s on 4 vCPUs (AMD EPYC).", "VASP, optB86b-vdW single point, 2 runs (34 atoms): 3.2 min (9 k-points, spin-polarised, light settings) and 4.5 min (24 k-points) on 32 vCPUs (AMD EPYC).", "The learned potential PET-OMat, finite-difference Hessian to precondition DFT's relaxation (34 atoms): 16 s on 4 vCPUs (AMD EPYC).", "VASP, optB86b-vdW relaxation (34 atoms, 9 k-points, 6 steps): 11 min on 32 vCPUs (AMD EPYC).", "VASP, optB86b-vdW single point with band energies (34 atoms, 12 k-points, bands at 121 k-points): 28 min on 32 vCPUs (AMD EPYC).", "Together these used 25 vCPU-hours."]}}